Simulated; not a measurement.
{"material": "amorphous Al₈₂Hf₁₈ oxide", "family": "amorphous high-κ oxides", "design": {"base": "Al", "second": "Hf", "second_percent": 18, "third": null, "third_percent": 0, "fourth": null, "fourth_percent": 0, "nitrogen": 0}, "nominal_atomic_percent": {"Al": 31.66, "Hf": 6.95, "O": 61.39}, "method": "One cell of this glass, which learned potentials quenched from the melt and DFT then relaxed. One cell's values scatter about the glass's. Springs kept the hot anions from pairing. So fast a quench leaves more disorder than a real glass has, and the composition may really crystallise or unmix. VASP then calculated the cells in r²SCAN+rVV10 at one k-point, without spin. A cell counts as relaxed if no force is over 0.15 eV/Å. A learned potential proposes how the ions follow a strain or a field, and directions in which it slides are pinned. That can leave one cell's modulus a fifth too high. The moduli are Voigt's averages, an upper bound. Neighbours are counted within 1.32 times the cation's usual distance to its three nearest anions, and their means are over the cations. The mean bond length averages each kind of bond's median. The formation energy is from the elements' crystals and molecules, whose runs had their own cutoff and k-meshes, with no correction. The electrons' responses are plain r²SCAN's. The spectrum is of independent electrons on a finer mesh, with the empty bands raised by HSE06's shift. Tauc's line is fitted where α is 30,000 to 200,000 per cm, and no gap is given where it ends well below the cells' lowest transitions. The index is at 633 nm, from ε∞ in a finite field, with that spectrum's dispersion.", "check_against_measurements": {"summary": "Against measurements on dense films and bulk glasses of oxides and oxynitrides, this method's mean error, and its root-mean-square error in a change, were: density 1% low and 5% (45 cases); Young's modulus 18% low and 21% (29 cases); index 1% high and 3% (34 cases); dielectric constant κ 3% low and 37% (76 cases); Tauc gap 13% low and 23% (31 cases, and 1 with no value). Over amorphous materials of all sorts, they were 1% high and 2% for 50 bond lengths, and 1% high and 13% for 53 coordination numbers. No formation energy or thermal conductivity was compared.", "properties": {"density": {"bar": "met", "least_change_taken_as_resolved": "12%"}, "Young's modulus": {"bar": "missed, with an error in a change of 21% (23% among films), against a bar of 11% and 64% for predicting no change", "least_change_taken_as_resolved": "26%"}, "refractive index": {"bar": "missed, with an error in a change of 4.1% among films, against a bar of 3.5% and 19% for predicting no change", "least_change_taken_as_resolved": "7%"}, "dielectric constant κ": {"bar": "missed, with an error in a change of 37% (45% among films), against a bar of 15% and 90% for predicting no change", "least_change_taken_as_resolved": "57%"}, "Tauc gap": {"bar": "missed, with an error in a change of 23%, against a bar of 9% and 39% for predicting no change", "least_change_taken_as_resolved": "26%"}, "mean bond length": {"bar": "missed, with an error in a change of 2.7% among films, against a bar of 2% and 22% for predicting no change", "least_change_taken_as_resolved": "4%"}, "mean coordination number": {"bar": "missed, with an error in a change of 13% (15% among films), against a bar of 10% and 69% for predicting no change", "least_change_taken_as_resolved": "17%"}}}, "atoms_in_the_cell": {"Al": 32, "Hf": 7, "O": 62}, "density_g_per_cm3": 4.67, "youngs_modulus_gpa": 171.058, "mean_coordination": 5.0, "mean_bond_length_angstrom": 1.885, "formation_energy_ev_per_atom": -3.338, "bulk_modulus_gpa": 134.589, "shear_modulus_gpa": 66.396, "failures": [], "structure_from_the_learned_potential": {"cubic_cell_side_angstrom": 10.33, "positions_angstrom": {"Al": [[7.077, 8.867, 1.697], [3.029, 4.634, 8.275], [9.08, 6.795, 5.264], [3.395, 7.443, 6.87], [5.265, 10.084, 3.286], [2.321, 8.983, 4.536], [0.142, 8.938, 0.993], [3.115, 1.694, 9.647], [1.449, 6.295, 0.191], [3.528, 8.072, 2.23], [0.02, 1.268, 1.718], [0.266, 0.427, 8.906], [8.626, 3.549, 2.162], [0.742, 7.974, 7.713], [6.253, 6.944, 4.021], [0.729, 1.204, 4.358], [9.065, 6.404, 8.538], [1.847, 3.417, 2.046], [5.018, 10.26, 0.36], [8.729, 9.499, 6.465], [4.247, 5.95, 0.573], [1.169, 2.43, 7.318], [7.787, 1.176, 0.058], [2.725, 0.715, 2.005], [8.633, 3.103, 8.174], [2.849, 8.925, 9.663], [1.053, 6.285, 3.012], [8.834, 6.826, 1.938], [9.473, 3.596, 5.347], [8.485, 10.011, 3.858], [1.431, 5.378, 5.923], [3.762, 5.203, 3.605]], "Hf": [[6.823, 2.322, 5.0], [5.416, 9.603, 6.167], [5.523, 2.458, 8.135], [5.89, 5.524, 6.675], [6.429, 8.165, 8.843], [7.028, 5.339, 10.027], [5.314, 2.89, 1.786]], "O": [[1.903, 1.158, 8.405], [10.291, 3.027, 1.757], [0.284, 7.17, 1.286], [1.632, 4.16, 7.266], [2.824, 7.633, 0.602], [8.78, 4.65, 8.975], [7.468, 2.46, 1.246], [1.521, 5.163, 1.683], [8.201, 3.231, 6.485], [3.61, 3.762, 2.602], [5.008, 1.665, 10.044], [4.631, 1.018, 2.073], [4.187, 6.399, 2.321], [8.562, 3.285, 3.92], [2.071, 5.206, 4.269], [5.55, 6.787, 10.073], [10.047, 2.115, 8.253], [9.435, 7.362, 7.035], [5.703, 8.588, 4.341], [0.52, 2.448, 5.617], [3.357, 9.685, 3.187], [2.099, 7.665, 3.35], [4.988, 5.828, 4.694], [3.767, 5.65, 7.067], [7.117, 7.218, 2.487], [5.229, 7.624, 7.139], [2.897, 5.396, 9.827], [3.596, 3.031, 8.535], [9.528, 0.759, 0.162], [9.698, 6.453, 3.529], [8.31, 5.121, 1.423], [7.25, 6.418, 8.0], [4.701, 9.142, 9.295], [7.439, 1.997, 8.862], [10.125, 9.698, 7.544], [6.898, 9.922, 0.135], [4.973, 0.795, 7.314], [1.121, 10.05, 5.057], [5.437, 0.799, 4.744], [6.115, 3.299, 3.46], [7.357, 6.263, 5.272], [8.09, 0.589, 5.417], [7.191, 9.31, 7.338], [5.644, 3.409, 6.226], [5.39, 4.545, 0.692], [3.165, 0.058, 0.292], [3.536, 8.849, 5.78], [2.352, 2.285, 0.775], [1.101, 10.187, 1.8], [7.052, 10.232, 2.847], [0.489, 6.59, 8.994], [2.488, 8.202, 8.158], [8.165, 7.202, 10.038], [5.998, 4.425, 8.476], [8.853, 8.597, 4.896], [5.161, 8.919, 1.686], [8.9, 8.801, 1.841], [0.899, 9.236, 9.74], [10.02, 5.199, 5.699], [1.634, 7.087, 6.248], [9.639, 0.888, 3.298], [1.838, 1.882, 3.157]]}}, "structure_relaxed_by_dft": {"cubic_cell_side_angstrom": 10.335, "positions_angstrom": {"Al": [[7.08, 8.871, 1.703], [3.034, 4.636, 8.276], [9.085, 6.795, 5.259], [3.399, 7.447, 6.876], [5.266, 10.087, 3.287], [2.331, 8.985, 4.537], [0.149, 8.945, 1.007], [3.112, 1.692, 9.658], [1.448, 6.302, 0.186], [3.537, 8.073, 2.23], [0.023, 1.271, 1.723], [0.267, 0.423, 8.914], [8.625, 3.555, 2.165], [0.742, 7.967, 7.699], [6.255, 6.939, 4.02], [0.73, 1.204, 4.368], [9.068, 6.407, 8.533], [1.841, 3.422, 2.047], [5.018, 10.263, 0.362], [8.733, 9.502, 6.466], [4.254, 5.95, 0.567], [1.168, 2.427, 7.318], [7.79, 1.178, 0.064], [2.725, 0.717, 2.013], [8.634, 3.103, 8.18], [2.846, 8.935, 9.665], [1.05, 6.292, 2.999], [8.839, 6.836, 1.932], [9.464, 3.597, 5.349], [8.49, 10.019, 3.859], [1.424, 5.368, 5.916], [3.761, 5.203, 3.603]], "Hf": [[6.81, 2.325, 5.001], [5.433, 9.6, 6.165], [5.527, 2.472, 8.143], [5.903, 5.531, 6.68], [6.431, 8.177, 8.861], [7.039, 5.348, 10.032], [5.308, 2.89, 1.778]], "O": [[1.906, 1.16, 8.409], [10.29, 3.031, 1.767], [0.291, 7.178, 1.295], [1.64, 4.159, 7.264], [2.827, 7.64, 0.6], [8.781, 4.652, 8.976], [7.468, 2.462, 1.255], [1.519, 5.163, 1.676], [8.195, 3.235, 6.492], [3.609, 3.766, 2.59], [5.011, 1.667, 10.054], [4.633, 1.017, 2.074], [4.19, 6.396, 2.316], [8.557, 3.297, 3.92], [2.065, 5.195, 4.262], [5.551, 6.792, 10.073], [10.05, 2.11, 8.253], [9.445, 7.354, 7.024], [5.709, 8.587, 4.336], [0.506, 2.447, 5.623], [3.365, 9.687, 3.189], [2.107, 7.663, 3.356], [4.987, 5.83, 4.696], [3.783, 5.657, 7.082], [7.121, 7.221, 2.487], [5.232, 7.632, 7.156], [2.9, 5.402, 9.831], [3.604, 3.035, 8.555], [9.532, 0.763, 0.165], [9.702, 6.461, 3.528], [8.316, 5.129, 1.424], [7.257, 6.428, 8.014], [4.699, 9.155, 9.296], [7.437, 2.007, 8.882], [10.123, 9.686, 7.562], [6.9, 9.932, 0.14], [5.011, 0.809, 7.297], [1.13, 10.054, 5.063], [5.435, 0.796, 4.74], [6.11, 3.301, 3.456], [7.36, 6.268, 5.275], [8.087, 0.587, 5.423], [7.202, 9.302, 7.338], [5.64, 3.412, 6.227], [5.402, 4.55, 0.684], [3.17, 0.059, 0.3], [3.549, 8.847, 5.779], [2.341, 2.282, 0.78], [1.104, 10.193, 1.816], [7.054, 10.237, 2.852], [0.484, 6.604, 9.002], [2.483, 8.21, 8.16], [8.172, 7.21, 10.052], [6.006, 4.435, 8.475], [8.857, 8.603, 4.895], [5.167, 8.924, 1.685], [8.906, 8.808, 1.845], [0.909, 9.257, 9.763], [10.019, 5.198, 5.696], [1.642, 7.075, 6.251], [9.647, 0.888, 3.305], [1.834, 1.887, 3.165]]}}, "run_times": ["melt and quench on the learned potential PET-MAD-S 1.6 (with VASP's single points, to correct its pressure), 6 runs (101 atoms): 6,317 to 6,946 s each on 4 vCPUs (AMD EPYC).", "r²SCAN+rVV10 relaxation in VASP, 6 runs (101 atoms): 208 to 394 s each on 16 vCPUs (AMD EPYC, Intel Xeon).", "r²SCAN response to a field in VASP, 4 runs (101 atoms): 672 to 1,228 s each on 16 vCPUs (AMD EPYC).", "r²SCAN+rVV10 force constants in VASP, 4 runs (101 atoms): 427 to 691 s each on 16 vCPUs (AMD EPYC, Intel Xeon).", "r²SCAN+rVV10 elastic constants in VASP, 6 runs (101 atoms): 571 to 875 s each on 16 vCPUs (AMD EPYC, Intel Xeon).", "HSE06 levels in VASP, 4 runs (101 atoms): 159 to 255 s each on 16 vCPUs (AMD EPYC).", "r²SCAN optical spectrum in VASP, 4 runs (101 atoms): 338 to 576 s each on 16 vCPUs (AMD EPYC)."]}